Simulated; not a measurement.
{"formula": "Pd8AgBi2", "space_group": "Immm", "property": "electric field gradients and quadrupole couplings", "method": {"name": "r²SCAN", "program": "our DFT code", "known_error": "In our tests on 74 crystals, 83 quadrupole couplings of various elements lay typically 10% from the measured ones, and within 25% four times in five, though small ones can be far off."}, "notes": ["The gradients are for atoms at rest. Vzz is the tensor's principal value of largest size. A coupling is the size of eQVzz/h, for the isotope's tabulated quadrupole moment Q (Stone, IAEA, INDC(NDS)-0833, 2021, and for Bi arXiv:2503.19488). A site's number counts its element's sites in the structure's order. The gradients are calculated with harder PAW data than usual, which can change the gradients at elements other than Bi by about a tenth.", "Spin–orbit coupling is left out, which can move the gradients at and beside Bi. In our tests it moved some heavy elements' by next to nothing, and Bi's in Bi₂Se₃ by over half."], "caution": "Some of these results are doubtful; see the notes after them.", "structure": {"cell": {"a": 4.092, "b": 7.829, "c": 11.981}, "sites": [["Pd", "4g", 0, 0.2537, 0], ["Pd", "4i", 0, 0, 0.1629], ["Pd", "8l", 0, 0.2456, 0.3375], ["Ag", "2b", 0, 0.5, 0.5], ["Bi", "4j", 0.5, 0, 0.3352]], "relaxed_in": "r²SCAN", "starting_structure": "a calculated one from the Alexandria database"}, "values": {"sites": {"Pd1": {"Vzz_1e21_V_per_m2": 5.27, "asymmetry": 0.73, "isotope": "105Pd", "quadrupole_coupling_size_MHz": 84.1, "highest_NQR_line_MHz": 23.3}, "Pd2": {"Vzz_1e21_V_per_m2": -3.49, "asymmetry": 0.11, "isotope": "105Pd", "quadrupole_coupling_size_MHz": 55.6, "highest_NQR_line_MHz": 16.6}, "Pd3": {"Vzz_1e21_V_per_m2": 5.76, "asymmetry": 0.63, "isotope": "105Pd", "quadrupole_coupling_size_MHz": 92.0, "highest_NQR_line_MHz": 25.9}, "Ag": {"Vzz_1e21_V_per_m2": -0.86, "asymmetry": 0.32}, "Bi": {"Vzz_1e21_V_per_m2": -14.4, "asymmetry": 0.42, "Vzz_axis": "along b", "isotope": "209Bi", "quadrupole_coupling_size_MHz": 147, "highest_NQR_line_MHz": 24.1}}}, "ground_state": {"method": "r²SCAN", "program": "our DFT code", "energy_above_hull_meV_per_atom": 22, "magnetic_order": "none"}, "notes_on_the_results": {"notes": ["By Löwdin's projections, Bi's p orbital along the axis of Vzz holds 1.07 electrons, and the two across it 1.00 each on average. These counts move charge from anions to cations, so they compare only between sites with like neighbours, and to about 0.03 electron. In our tests an imbalance of under 0.2 electron followed the gradient poorly.", "The gradient at Pd1, Pd2 and Pd3 is what is left of large parts that cancel. In our repeats of gradients over 0.3 × 10²¹ V/m² that passed our other checks, our DFT code's and VASP's sizes differed by over a quarter at 3 of 36 sites of Pd and 12 of 55 of Pt.", "At Pd1, Pd2, Pd3 and Ag, a coarser mesh of k-points may change the gradient by up to a quarter, or by 0.04 × 10²¹ V/m² where it is small."]}, "run_times": {"this_property": ["Our DFT code, r²SCAN single point with electric field gradients, 2 runs (11 atoms, 800 eV cutoff): 17 s (540 k-points) and 39 s (1,080 k-points) on 16 vCPUs (AMD EPYC).", "Our DFT code, r²SCAN single point (11 atoms, 540 k-points): 8 s on 16 vCPUs (AMD EPYC).", "Together these used 17 vCPU-minutes."]}}